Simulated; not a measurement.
{"series": "Core levels after a step on hydroxylated α-Al₂O₃(0001), with 15.3 bridging OH per nm²: first a precursor of Al binds at O–H and loses Me as CH₄; and in this step O₃ enters the grafted atom's bond to Me", "what_changes": "the rest of the precursor", "about": "These values are gathered from the members' own records, and the series may have further members that aren't given here. A pair of members is compared in the methods that have both. The methods disagree on it if two put it in opposite orders, each by more than any stated margin, and it's otherwise too close to tell if one is within that margin. Signs are counted likewise. A percentage is null where the mean size is within the margin. Agreement between methods doesn't show that they're right.", "quantities": [{"quantity": "Al 2p3/2 binding energy from the clean face's vacuum level, in eV", "methods_and_checks": ["Plane-wave PAW DFT in VASP 6.6.1, as the difference of total energies with and without a core hole, corrected on a surface for the hole's periodic images. Each functional takes the same structure, which r²SCAN+rVV10 in our DFT code relaxed, mostly from a learned potential's proposal. Each element's binding energies are tied to one measured line, so the functionals' agreement on their size shows little, and it's their changes between members that test them. The runs have a frozen core, and on our test molecules r²SCAN's 2p shifts of Al, Si, P and S were on average 6 to 7% larger than all-electron PySCF's, by up to 0.6 eV, and some metals' were off by as large a share or more. A small shift whose initial- and final-state parts nearly cancel can be off by a larger one. A member with unlike atoms of an element gives the sort that its note names. Unless the quantity names an element, that atom can be of another element from one member to the next, as the one that binds comes first. Outside metals each face has its own zero, its vacuum level, so a change of binding energy between faces includes that of their potentials, and spectra wouldn't show it as it stands. Members can differ in their site and coverage, and their own records have the known errors."], "members": [{"member": "AlMe₂(OiPr) monomer", "note": "2p3/2 of Al in C4H10AlO4, bonded to 2 O, and to 3 O of the surface; its sort is unchecked against measurements", "r²SCAN": 77.85, "HSE06": 77.8, "PBEsol": 77.64}, {"member": "AlMe₂Cl monomer", "note": "2p3/2 of Al in CH3AlClO3, bonded to O and Cl, and to 3 O of the surface; its sort is unchecked against measurements", "r²SCAN": 78.44, "HSE06": 78.4, "PBEsol": 78.2}, {"member": "AlMe₃ monomer", "note": "2p3/2 of Al in C2H6AlO3, bonded to O and C, and to 3 O of the surface; its sort is unchecked against measurements", "r²SCAN": 77.44, "HSE06": 77.38, "PBEsol": 77.27}], "agreement": {"margin": 0.1, "all methods": {"on_each_member's_sign": {"agree": 3, "disagree": 0}, "on_each_pair's_order": {"agree": 3, "disagree": 0}}, "HSE06 against r²SCAN": {"on_each_member's_sign": {"agree": 3, "disagree": 0}, "on_each_pair's_order": {"agree": 3, "disagree": 0}, "mean_difference": -0.05, "mean_absolute_difference_as_percent_of_the_mean_size": 0.1, "mean_absolute_difference_in_changes_between_members_as_percent_of_their_mean_size": 2.0}, "PBEsol against r²SCAN": {"on_each_member's_sign": {"agree": 3, "disagree": 0}, "on_each_pair's_order": {"agree": 3, "disagree": 0}, "mean_difference": -0.207, "mean_absolute_difference_as_percent_of_the_mean_size": 0.3, "mean_absolute_difference_in_changes_between_members_as_percent_of_their_mean_size": 7.0}}}, {"quantity": "O 1s binding energy from the clean face's vacuum level, in eV", "methods_and_checks": ["Plane-wave PAW DFT in VASP 6.6.1, as the difference of total energies with and without a core hole, corrected on a surface for the hole's periodic images. Each functional takes the same structure, which r²SCAN+rVV10 in our DFT code relaxed, mostly from a learned potential's proposal. Each element's binding energies are tied to one measured line, so the functionals' agreement on their size shows little, and it's their changes between members that test them. The runs have a frozen core, and on our test molecules r²SCAN's 2p shifts of Al, Si, P and S were on average 6 to 7% larger than all-electron PySCF's, by up to 0.6 eV, and some metals' were off by as large a share or more. A small shift whose initial- and final-state parts nearly cancel can be off by a larger one. A member with unlike atoms of an element gives the sort that its note names. Unless the quantity names an element, that atom can be of another element from one member to the next, as the one that binds comes first. Outside metals each face has its own zero, its vacuum level, so a change of binding energy between faces includes that of their potentials, and spectra wouldn't show it as it stands. Members can differ in their site and coverage, and their own records have the known errors."], "members": [{"member": "AlMe₂(OiPr) monomer", "note": "1s of O in C4H10AlO4, bonded to C and Al; its sort is unchecked against measurements", "r²SCAN": 534.73, "HSE06": 534.65, "PBEsol": 534.89}, {"member": "AlMe₂Cl monomer", "note": "1s of O in CH3AlClO3, bonded to O and Al; its own record has a doubt; its sort is unchecked against measurements. Its energy was slow to settle, probably as electrons drifted into a level that the hole pulls down, so every functional's value may include some or all of that transfer.", "r²SCAN": 536.1, "HSE06": 536.16, "PBEsol": 536.17}, {"member": "AlMe₃ monomer", "note": "1s of O in C2H6AlO3, bonded to O and Al; its sort is unchecked against measurements", "r²SCAN": 535.92, "HSE06": 535.98, "PBEsol": 535.99}], "agreement": {"margin": 0.1, "all methods": {"on_each_member's_sign": {"agree": 3, "disagree": 0}, "on_each_pair's_order": {"agree": 3, "disagree": 0}}, "HSE06 against r²SCAN": {"on_each_member's_sign": {"agree": 3, "disagree": 0}, "on_each_pair's_order": {"agree": 3, "disagree": 0}, "mean_difference": 0.0133, "mean_absolute_difference_as_percent_of_the_mean_size": 0.0, "mean_absolute_difference_in_changes_between_members_as_percent_of_their_mean_size": 10.2}, "PBEsol against r²SCAN": {"on_each_member's_sign": {"agree": 3, "disagree": 0}, "on_each_pair's_order": {"agree": 3, "disagree": 0}, "mean_difference": 0.1, "mean_absolute_difference_as_percent_of_the_mean_size": 0.0, "mean_absolute_difference_in_changes_between_members_as_percent_of_their_mean_size": 6.6}}}, {"quantity": "C 1s binding energy from the clean face's vacuum level, in eV", "methods_and_checks": ["Plane-wave PAW DFT in VASP 6.6.1, as the difference of total energies with and without a core hole, corrected on a surface for the hole's periodic images. Each functional takes the same structure, which r²SCAN+rVV10 in our DFT code relaxed, mostly from a learned potential's proposal. Each element's binding energies are tied to one measured line, so the functionals' agreement on their size shows little, and it's their changes between members that test them. The runs have a frozen core, and on our test molecules r²SCAN's 2p shifts of Al, Si, P and S were on average 6 to 7% larger than all-electron PySCF's, by up to 0.6 eV, and some metals' were off by as large a share or more. A small shift whose initial- and final-state parts nearly cancel can be off by a larger one. A member with unlike atoms of an element gives the sort that its note names. Unless the quantity names an element, that atom can be of another element from one member to the next, as the one that binds comes first. Outside metals each face has its own zero, its vacuum level, so a change of binding energy between faces includes that of their potentials, and spectra wouldn't show it as it stands. Members can differ in their site and coverage, and their own records have the known errors."], "members": [{"member": "AlMe₂(OiPr) monomer", "note": "1s of C in C4H10AlO4, bonded to H, O and 2 C; its sort is unchecked against measurements", "r²SCAN": 290.18, "HSE06": 290.2, "PBEsol": 290.23}, {"member": "AlMe₂Cl monomer", "note": "1s of C in CH3AlClO3, bonded to 3 H and O; its sort is unchecked against measurements", "r²SCAN": 290.51, "HSE06": 290.54, "PBEsol": 290.45}, {"member": "AlMe₃ monomer", "note": "1s of C in C2H6AlO3, bonded to 3 H and Al; its sort is unchecked against measurements", "r²SCAN": 287.17, "HSE06": 287.2, "PBEsol": 287.27}], "agreement": {"margin": 0.1, "all methods": {"on_each_member's_sign": {"agree": 3, "disagree": 0}, "on_each_pair's_order": {"agree": 3, "disagree": 0}}, "HSE06 against r²SCAN": {"on_each_member's_sign": {"agree": 3, "disagree": 0}, "on_each_pair's_order": {"agree": 3, "disagree": 0}, "mean_difference": 0.0267, "mean_absolute_difference_as_percent_of_the_mean_size": 0.0, "mean_absolute_difference_in_changes_between_members_as_percent_of_their_mean_size": 0.3}, "PBEsol against r²SCAN": {"on_each_member's_sign": {"agree": 3, "disagree": 0}, "on_each_pair's_order": {"agree": 3, "disagree": 0}, "mean_difference": 0.03, "mean_absolute_difference_as_percent_of_the_mean_size": 0.0, "mean_absolute_difference_in_changes_between_members_as_percent_of_their_mean_size": 4.8}}}, {"quantity": "shift from the substrate's own line, of a surface atom that the species has changed, in eV", "methods_and_checks": ["Plane-wave PAW DFT in VASP 6.6.1, as the difference of total energies with and without a core hole, corrected on a surface for the hole's periodic images. Each functional takes the same structure, which r²SCAN+rVV10 in our DFT code relaxed, mostly from a learned potential's proposal. Each element's binding energies are tied to one measured line, so the functionals' agreement on their size shows little, and it's their changes between members that test them. The runs have a frozen core, and on our test molecules r²SCAN's 2p shifts of Al, Si, P and S were on average 6 to 7% larger than all-electron PySCF's, by up to 0.6 eV, and some metals' were off by as large a share or more. A small shift whose initial- and final-state parts nearly cancel can be off by a larger one. A member with unlike atoms of an element gives the sort that its note names. Unless the quantity names an element, that atom can be of another element from one member to the next, as the one that binds comes first. Outside metals each face has its own zero, its vacuum level, so a change of binding energy between faces includes that of their potentials, and spectra wouldn't show it as it stands. Members can differ in their site and coverage, and their own records have the known errors."], "members": [{"member": "AlMe₂(OiPr) monomer", "note": "1s of surface O bonded to 2 Al, and to Al of the species; its sort is unchecked against measurements", "r²SCAN": -0.36, "HSE06": -0.34, "PBEsol": -0.33}, {"member": "AlMe₂Cl monomer", "note": "1s of surface O bonded to 2 Al, and to Al of the species; its sort is unchecked against measurements", "r²SCAN": -0.14, "HSE06": -0.14, "PBEsol": -0.15}, {"member": "AlMe₃ monomer", "note": "1s of surface O bonded to 2 Al, and to Al of the species; its sort is unchecked against measurements", "r²SCAN": -0.31, "HSE06": -0.31, "PBEsol": -0.3}], "agreement": {"margin": 0.1, "all methods": {"on_each_member's_sign": {"agree": 3, "disagree": 0}, "on_each_pair's_order": {"agree": 2, "disagree": 0, "too_close_to_tell": 1}}, "HSE06 against r²SCAN": {"on_each_member's_sign": {"agree": 3, "disagree": 0}, "on_each_pair's_order": {"agree": 2, "disagree": 0, "too_close_to_tell": 1}, "mean_difference": 0.00667, "mean_absolute_difference_as_percent_of_the_mean_size": 2.5, "mean_absolute_difference_in_changes_between_members_as_percent_of_their_mean_size": 9.1}, "PBEsol against r²SCAN": {"on_each_member's_sign": {"agree": 3, "disagree": 0}, "on_each_pair's_order": {"agree": 2, "disagree": 0, "too_close_to_tell": 1}, "mean_difference": 0.01, "mean_absolute_difference_as_percent_of_the_mean_size": 6.2, "mean_absolute_difference_in_changes_between_members_as_percent_of_their_mean_size": 18.2}}}]}